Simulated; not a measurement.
{"material": "LiZn", "structure_type": "space group Fd-3m", "space_group": "Fd-3m (227)", "method": "Plane-wave PAW DFT, on a perfect, fully ordered crystal. r²SCAN, PBEsol and RPBE each relaxed it at 0 K within its space group, and searched its primitive cell for a lower electronic or magnetic state. Each keeps its own lattice. The main method is r²SCAN, whose lattice and moments any further method takes, with no such search. Spin–orbit coupling is left out unless it's named. Each film or square line is a flawless single crystal at 295 K, with the bulk's bands, and with walls that are assumed to scatter every electron diffusely. Grain boundaries, liners, surface states and confinement are left out, so the narrowest widths only show that model's limit. It's solved in the relaxation-time approximation, in which each state takes the transport time of the nearest patch of the Fermi surface in the bulk's full Boltzmann solution for scattering by phonons. A mean is over 192 evenly spread orientations, as for long grains in series.", "lab_check": "This model passed its lab check on elemental metals' films. With diffuse faces the main method differed from 16 measured rises in resistivity of thin single-crystal films, of 6 elemental metals and nearly all from one laboratory, by 39% on average (12 too low), where our limit for passing is 50%, and gave about half of the one magnet's. It differed from 12 less certain values by a factor of 1.5 on average. An earlier study of this model missed a stricter limit on more films. Lines are unchecked. No compound has a firm check.", "conventional_cell_by_method": {"r²SCAN": {"a_A": 6.0971}, "PBEsol": {"a_A": 6.0564}, "RPBE": {"a_A": 6.2665}}, "primitive_cell_in_r²SCAN": {"vectors_A": [[0.0, 3.0485, 3.0485], [3.0485, 0.0, 3.0485], [3.0485, 3.0485, 0.0]], "fractional_sites": [["Li", 0.75, 0.75, 0.75], ["Li", 0.5, 0.5, 0.5], ["Zn", 0.0, 0.0, 0.0], ["Zn", 0.25, 0.25, 0.25]]}, "largest_difference_from_a_fuller_solution_on_the_Cartesian_axes_at_5_to_20_nm_percent": {"r²SCAN": 0.6, "PBEsol": 0.5, "RPBE": 0.5}, "widths_nm": [2, 3, 4, 5, 7, 10, 15, 20, 30, 50], "mean_resistivity_uohm_cm": {"r²SCAN": {"bulk": 7.27, "film": [25.0, 19.7, 16.9, 15.1, 13.0, 11.3, 9.92, 9.22, 8.53, 7.99], "line": [47.7, 34.4, 27.7, 23.6, 18.9, 15.3, 12.5, 11.1, 9.77, 8.71]}, "PBEsol": {"bulk": 7.07, "film": [24.5, 19.3, 16.5, 14.8, 12.7, 11.0, 9.68, 9.0, 8.31, 7.78], "line": [46.9, 33.8, 27.2, 23.2, 18.6, 15.0, 12.3, 10.9, 9.54, 8.49]}, "RPBE": {"bulk": 8.86, "film": [28.1, 22.3, 19.2, 17.3, 15.0, 13.1, 11.7, 10.9, 10.2, 9.62], "line": [52.0, 37.8, 30.6, 26.3, 21.2, 17.4, 14.4, 12.9, 11.5, 10.4]}}, "least_and_most_of_the_orientations_tried_in_r²SCAN_uohm_cm": {"film": {"5 nm": [13.6, 16.0], "10 nm": [10.7, 11.7], "20 nm": [8.97, 9.4]}, "line": {"5 nm": [20.6, 24.9], "10 nm": [14.2, 15.8], "20 nm": [10.7, 11.3]}}, "by_top_face_in_r²SCAN_uohm_cm": {"(001), with the current along [110]": {"film": {"5 nm": 15.8, "10 nm": 11.7, "20 nm": 9.4}, "line": {"5 nm": 24.6, "10 nm": 15.7, "20 nm": 11.2}}, "(001), with the current at right angles to [110]": {"film": {"5 nm": 15.8, "10 nm": 11.7, "20 nm": 9.4}, "line": {"5 nm": 24.6, "10 nm": 15.7, "20 nm": 11.2}}, "(110), with the current along [1-10]": {"film": {"5 nm": 13.6, "10 nm": 10.7, "20 nm": 8.97}, "line": {"5 nm": 24.6, "10 nm": 15.7, "20 nm": 11.2}}, "(110), with the current at right angles to [1-10]": {"film": {"5 nm": 14.2, "10 nm": 11.0, "20 nm": 9.16}, "line": {"5 nm": 23.8, "10 nm": 15.5, "20 nm": 11.2}}, "(111), with the current along [10-1]": {"film": {"5 nm": 15.8, "10 nm": 11.5, "20 nm": 9.28}, "line": {"5 nm": 24.9, "10 nm": 15.8, "20 nm": 11.3}}, "(111), with the current at right angles to [10-1]": {"film": {"5 nm": 15.8, "10 nm": 11.5, "20 nm": 9.28}, "line": {"5 nm": 23.2, "10 nm": 15.1, "20 nm": 11.1}}}, "mean_resistivity_of_a_10_nm_line": {"range_across_methods_as_percent_of_their_mean": 15.0, "over_copper's_in_the_same_functional": {"r²SCAN": 1.89, "PBEsol": 1.87, "RPBE": 2.01}}, "mean_resistivity_of_a_5_nm_line": {"range_across_methods_as_percent_of_their_mean": 13.0, "over_copper's_in_the_same_functional": {"r²SCAN": 1.63, "PBEsol": 1.62, "RPBE": 1.7}}, "run_times": ["r²SCAN relaxation of the crystal, with a search for lower electronic states, in the DFT code (4 atoms): 20 s on 32 vCPUs (Intel Xeon).", "PBEsol relaxation of the crystal, with a search for lower electronic states, in the DFT code (4 atoms): 13 s on 32 vCPUs (Intel Xeon).", "RPBE relaxation of the crystal, with a search for lower electronic states, in the DFT code (4 atoms): 19 s on 32 vCPUs (AMD EPYC 9755).", "r²SCAN phonons and phonon-limited resistivity, in the DFT code (4 atoms): 35 s on one H100.", "PBEsol phonons and phonon-limited resistivity, in the DFT code (4 atoms): 269 s on 32 vCPUs (Intel Xeon).", "RPBE phonons and phonon-limited resistivity, in the DFT code (4 atoms): 41 s on one H100."]}